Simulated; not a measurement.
{"formula": "Cu2Ta4O11", "space_group": "C2/c", "property": "dielectric response", "method": {"name": "r²SCAN perturbation theory, at 0 K", "program": "dft", "known_error": "In our tests against measurements, in r²SCAN, electronic permittivities over 5, in transition metals' compounds, were typically 16% too high (12 crystals), and static ones over 40 were from 6 to 130% too high, the largest worst (8, mostly measured at room temperature)."}, "notes": ["In our tests on crystals that have gaps under 1.5 eV and no Pb or Bi, the electronic permittivity was up to 40% off.", "Our six compounds of Cu had electronic permittivities 15 to 38% too high.", "The indices and the reflectance, at normal incidence, hold well below the gap and above the vibrations, and the polarisability is by Clausius and Mossotti's relation. A single permittivity is a mean over directions, and the single index and the reflectance follow from the mean electronic permittivity. The principal indices are listed lowest first, and the birefringence is their spread.", "Tensors have x along a and y in the plane of a and b, and a Born tensor is that of the atom at its site's listed position, with a row for each direction of the field. An element's sites are numbered in the structure's order.", "The listed frequencies are harmonic, at Γ and transverse, with each degenerate set given once. Stability away from Γ wasn't calculated.", "The values leave out spin–orbit coupling.", "The remaining notes are on the crystal's structure and ground state.", "r²SCAN binds monovalent Cu in oxides too weakly against divalent Cu and the metal, by about 0.1 eV for each Cu atom in our test against measurement. So it makes Cu₂O unstable against CuO and Cu, though the real one is stable.", "r²SCAN puts Cu's and Ag's filled d levels too high, so such a compound's gap is typically 0.8 to 1.5 eV too narrow, and can close."], "structure": {"cell": {"a": 10.814, "b": 6.196, "c": 12.961, "beta": 106.21}, "sites": [["Cu", "4a", 0, 0, 0], ["Cu", "4b", 0, 0.5, 0], ["Ta", "4c", 0.25, 0.25, 0], ["Ta", "4e", 0, 0.6013, 0.25], ["Ta", "8f", 0.1814, 0.0568, 0.2515], ["O", "4e", 0, -0.0155, 0.25], ["O", "8f", 0.0813, 0.3669, 0.9078], ["O", "8f", 0.1228, 0.3603, 0.2502], ["O", "8f", 0.1571, 0.2638, 0.7225], ["O", "8f", 0.159, 0.0835, 0.09], ["O", "8f", 0.2351, 0.008, 0.9014]], "relaxed_in": "r²SCAN", "starting_structure": "a calculated one from the Materials Project"}, "values": {"static_permittivity": 63.1, "electronic_permittivity": 5.86, "ionic_permittivity": 57.3, "refractive_index": 2.42, "principal_refractive_indices": [2.367, 2.383, 2.51], "birefringence": 0.144, "reflectance_below_the_gap": 0.173, "electronic_polarisability_Å3_per_formula_unit": 30.8, "static_permittivity_tensor": [[64.1, 0, 8.1], [0, 58.1, 0], [8.1, 0, 67.2]], "electronic_permittivity_tensor": [[5.68, 0, 0.02], [0, 5.6, 0], [0.02, 0, 6.3]], "born_charges_e": [{"site": "Cu1", "mean": 0.7, "tensor": [[0.68, 0.23, 0.16], [0.13, 0.68, -0.1], [0.08, -0.16, 0.74]]}, {"site": "Cu2", "mean": 0.75, "tensor": [[0.82, -0.11, 0.06], [-0.12, 0.65, 0.05], [0.17, 0.05, 0.77]]}, {"site": "Ta1", "mean": 8.09, "tensor": [[7.96, 0.44, -0.07], [-0.16, 6.93, 0.14], [-0.28, 0.94, 9.38]]}, {"site": "Ta2", "mean": 7.45, "tensor": [[7.74, 0, 0.71], [0, 6.67, 0], [0.36, 0, 7.92]]}, {"site": "Ta3", "mean": 7.47, "tensor": [[6.91, 0.58, -0.21], [0.53, 7.77, -1.81], [-0.01, -0.84, 7.73]]}, {"site": "O1", "mean": -2.97, "tensor": [[-5.12, 0, 0.03], [0, -2.33, 0], [-0.16, 0, -1.46]]}, {"site": "O2", "mean": -2.77, "tensor": [[-2.41, 0.45, -0.98], [0.54, -1.55, 0.81], [-1.1, 0.72, -4.35]]}, {"site": "O3", "mean": -2.99, "tensor": [[-2.98, 1.37, -0.02], [1.43, -4.74, 0.08], [0.02, 0.02, -1.25]]}, {"site": "O4", "mean": -2.83, "tensor": [[-3.67, -0.23, -0.02], [0.14, -3.44, -0.04], [0.04, 0.07, -1.37]]}, {"site": "O5", "mean": -2.72, "tensor": [[-2.29, -0.84, 0.88], [-0.81, -1.75, 1.02], [0.96, 0.82, -4.13]]}, {"site": "O6", "mean": -3.17, "tensor": [[-1.61, 0.12, -0.1], [0.28, -2.6, -2.07], [0.01, -2.36, -5.31]]}], "infrared_active_frequencies_cm-1": [34, 39, 47, 52, 71, 74, 82, 91, 96, 103, 104, 111, 113, 117, 135, 145, 165, 167, 183, 184, 193, 201, 208, 217, 220, 248, 253, 261, 266, 279, 299, 300, 315, 320, 333, 339, 351, 398, 413, 462, 482, 482, 486, 495, 499, 544, 562, 580, 582, 625, 633, 636, 677, 686, 778, 877, 885], "permittivity_that_each_adds": [10.0, 6.33, 0.02, 2.07, 0.53, 0.19, 0.08, 7.33, 2.66, 0.64, 3.18, 0.53, 0.28, 1.67, 3.17, 0.0, 1.41, 1.38, 0.61, 0.11, 0.35, 1.5, 0.01, 0.11, 0.18, 0.57, 0.07, 1.3, 0.03, 1.4, 0.8, 3.77, 0.04, 0.53, 0.26, 0.15, 0.17, 0.18, 0.32, 0.0, 0.26, 0.44, 0.95, 0.82, 0.29, 0.11, 0.04, 0.01, 0.01, 0.03, 0.12, 0.12, 0.03, 0.01, 0.02, 0.01, 0.02], "other_optical_frequencies_cm-1": [54, 54, 133, 138, 154, 156, 173, 182, 183, 201, 217, 231, 239, 268, 278, 308, 311, 324, 326, 328, 339, 401, 431, 434, 462, 482, 484, 527, 527, 536, 540, 588, 592, 625, 628, 634, 676, 689, 838, 856, 887, 907], "highest_polar_longitudinal_frequency_cm-1": 896}, "ground_state": {"method": "r²SCAN", "program": "dft", "energy_above_hull_meV_per_atom": 34, "magnetic_order": "none"}, "notes_on_the_results": {"notes": ["Of the 57.3 that the ions add to the mean permittivity, 10.0 comes from the vibration at 34 cm⁻¹ (kinetic energy 84% Ta and 12% Cu), 7.33 from that at 91 cm⁻¹ (54% Ta, 32% Cu and 15% O) and 6.33 from that at 39 cm⁻¹ (50% Ta and 48% Cu). The polar vibrations' mean frequency, weighted by what each adds and taken over inverse squares, is 59 cm⁻¹.", "The lowest optical vibration's kinetic energy is 84% Ta and 12% Cu, and the highest one's 99% O.", "The structure's symmetry forbids piezoelectricity."]}, "run_times": {"this_property": ["r²SCAN DFPT Γ-point phonons, permittivity and Born charges with their ground state (34 atoms, 50 k-points, further k-points of its own for the field's response): 4.0 min on 16 vCPUs (AMD EPYC).", "r²SCAN DFPT Γ-point phonons with their ground state (34 atoms, 144 k-points): 12 s on one H100 GPU.", "Together these used 65 vCPU-minutes and 12 s of an H100."]}}